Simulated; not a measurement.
{"material": "amorphous Ge₃₃Se₅₁Te₁₆", "nominal_atomic_percent": {"Ge": 33.0, "Se": 51.0, "Te": 16.0}, "how_its_cells_were_made": "A learned potential (a NEP) cooled 6 melts of about 100 atoms (starting temperature 1200 K) at 0.7 K/ps, under 0.3 GPa, and another, PET-MAD, annealed them. VASP, in r²SCAN+rVV10 without spin, then relaxed each glass's atoms and volume at 0 K. The melts were cooled under a load, which was chosen to bring six trial glasses near their measured densities. So fast a quench leaves more disorder than a real glass has, and the composition may really crystallise or unmix.", "cell": "Number 1 of 6. One cell's values scatter about the glass's.", "atoms_in_the_cell": {"Ge": 33, "Se": 51, "Te": 16}, "structure": {"method": "A learned potential's quench, last relaxed in r²SCAN+rVV10 by our DFT code.", "cubic_cell_side_angstrom": 14.541, "positions_angstrom": {"Ge": [[3.29, 1.16, 1.83], [14.5, 5.51, 6.78], [3.62, 14.33, 13.09], [10.85, 12.66, 6.35], [7.55, 7.41, 12.51], [11.29, 8.45, 11.53], [10.01, 8.86, 0.27], [7.17, 13.49, 13.1], [13.43, 12.74, 4.58], [4.27, 7.08, 0.36], [13.64, 5.83, 3.42], [0.3, 1.76, 10.16], [6.84, 10.1, 6.8], [8.89, 13.63, 9.79], [0.52, 1.51, 13.79], [5.36, 0.99, 4.62], [1.49, 10.18, 10.17], [9.19, 1.39, 13.15], [8.28, 3.59, 8.87], [7.47, 10.18, 10.48], [14.15, 1.03, 2.9], [8.53, 9.23, 3.82], [2.03, 8.03, 3.03], [7.45, 12.51, 4.22], [2.19, 13.84, 4.67], [6.91, 4.28, 5.64], [4.95, 7.36, 5.45], [4.47, 4.74, 12.46], [12.23, 3.33, 1.17], [14.0, 8.13, 9.06], [4.35, 11.68, 10.95], [1.99, 13.89, 8.82], [10.82, 2.14, 10.13]], "Se": [[0.91, 4.92, 4.65], [6.83, 11.59, 8.64], [3.09, 6.07, 2.22], [8.6, 11.9, 11.8], [12.7, 1.63, 14.01], [1.57, 7.83, 10.12], [7.03, 0.95, 11.9], [12.93, 3.21, 10.12], [5.06, 12.48, 13.76], [8.76, 13.97, 0.2], [1.34, 13.82, 13.68], [2.26, 9.77, 1.43], [12.29, 2.37, 3.33], [2.88, 13.45, 2.43], [12.51, 14.38, 6.0], [9.08, 9.57, 6.12], [5.69, 8.97, 11.46], [3.98, 14.34, 6.16], [3.11, 6.83, 12.89], [0.85, 1.23, 4.89], [13.65, 5.23, 1.09], [9.67, 1.75, 8.08], [13.58, 13.37, 2.27], [8.46, 5.27, 7.17], [12.44, 6.8, 10.24], [1.01, 11.91, 5.34], [4.47, 1.61, 14.4], [5.67, 11.15, 5.05], [2.91, 8.53, 5.21], [1.18, 2.38, 1.46], [11.84, 11.02, 4.89], [14.45, 13.98, 10.15], [12.36, 10.5, 12.12], [13.97, 7.85, 6.74], [2.3, 10.96, 12.2], [5.66, 8.22, 7.56], [1.46, 2.79, 12.07], [4.19, 2.66, 3.43], [8.79, 13.72, 5.73], [6.87, 1.95, 6.16], [10.73, 0.13, 11.39], [4.67, 5.05, 5.95], [7.79, 9.3, 14.2], [14.18, 8.14, 3.12], [10.85, 7.11, 13.43], [6.43, 14.25, 2.94], [8.5, 11.25, 2.54], [9.49, 4.01, 10.89], [5.98, 3.25, 9.31], [7.72, 4.55, 3.42], [13.79, 10.48, 9.34]], "Te": [[10.45, 7.92, 2.66], [6.72, 7.37, 3.54], [1.83, 5.07, 8.52], [10.88, 12.07, 8.82], [9.82, 4.12, 0.68], [9.31, 8.45, 9.82], [8.38, 2.29, 2.14], [11.38, 5.5, 4.74], [1.88, 2.33, 8.12], [4.02, 0.04, 10.56], [6.35, 5.6, 14.41], [4.77, 9.53, 1.08], [2.99, 11.34, 8.42], [11.64, 10.83, 0.05], [12.33, 4.1, 6.93], [5.6, 5.65, 10.16]]}}, "density": {"method": "The volume that VASP's r²SCAN+rVV10 gave after the learned potential's quench.", "known_error": "It was about 4% under the measured density in 32 chalcogenide glasses and films.", "g_per_cm3": 4.57}, "thermal_conductivity": {"method": "Calculated by the harmonic theory of Allen and Feldman, in r²SCAN+rVV10 without spin, by our plane-wave PAW DFT code. That relaxed the cell's atoms again at its volume, to 0.003 eV/Å, and found its force constants by perturbation theory, at 300 eV and Γ. They were interpolated to 4×4×4 wavevectors, with the long-ranged forces of the Born charges. A mode's diffusivity sums its couplings to the others by the heat flux, and we gave that sum's delta function a Gaussian's standard deviation of 0.38 meV, which is four spacings of the lower half of the modes. The modes have Bose–Einstein statistics, and the structure is frozen at every temperature. Anharmonicity, the long free paths of sound waves, any electrons' heat and a film's interfaces are left out.", "known_error": "It usually reads low, and it failed its check on changes. For about 35 chalcogenide glasses and films at room temperature, it gave a median of about 0.75 of the measured value, and 0.6 to 1.15 for eight in ten. Most bulk selenides read about 0.7, as did Ge₂Sb₂Te₅, the best-measured film, while one laboratory's films and two Te-rich glasses mostly read high. It followed the changes among bulk Ge–Ga–Se glasses, but among like tellurides it did worse than assuming none. Other temperatures are unchecked, and many such glasses soften or crystallise below 600 K.", "at_300_k_w_per_m_k": 0.147, "along_x_y_and_z_at_300_k_w_per_m_k": [0.166, 0.12, 0.154], "by_temperature_w_per_m_k": {"100 K": 0.131, "150 K": 0.14, "200 K": 0.143, "250 K": 0.145, "300 K": 0.147, "400 K": 0.148, "500 K": 0.148, "600 K": 0.149}}, "dielectric_response": {"method": "Perturbation theory in r²SCAN+rVV10 by our DFT code, on one shifted k-point, with the ions' part from the harmonic modes at Γ. One soft mode can dominate that part in a cell.", "known_error": "These weren't checked against measurements, and defect levels in a quenched cell's gap can inflate them. In 99 chalcogenide cells the electronic constant was a median 6% above that of a method in VASP, and the static one 9%. In this cell, the program warned that the k-points may be too few for this response.", "electronic_dielectric_constant": 8.19, "static_dielectric_constant": 12.0, "mean_born_charges_e": {"Ge": 2.38, "Se": -1.34, "Te": -0.65}}, "run_times": ["r²SCAN+rVV10 relaxation, perturbation theory with a field and Allen–Feldman sums in our DFT code (100 atoms): 1,127 s on 16 vCPUs (AMD EPYC)."]}